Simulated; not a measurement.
{"material": "amorphous Hf₀.₈Al₀.₂O₁.₉ on Si₃Ge", "family": "amorphous insulators on silicon, germanium and other cubic channels", "design": {"channel": "Si3Ge", "host": "Hf", "guest": "Al", "share": 0.2, "nitrogen": 0}, "what": "one cell of amorphous Hf₀.₈Al₀.₂O₁.₉", "formula": "Al8Hf32O76", "method": "Quenched from the melt with the learned potential PET-MAD, which also gave the vibrations, and relaxed with its cell in r²SCAN (our DFT code). The gap with vibrations is from one snapshot, so its difference from the gap at rest is noisy. A gap is at Γ. It passes over one filled level for every 20 anions, and up to as many empty ones that are spread over fewer than ten atoms. The optical permittivity is from r²SCAN in VASP.", "check_against_measurements": {"summary": "This method failed its check, against internal photoemission from one group on 12 channels and photoemission from seven groups on silicon. Between channels, a change in the insulator's conduction edge over the channel's valence edge was 0.68 eV off (root mean square), where 0.5 was allowed and predicting no change gives 0.70. A change of insulator was 0.69 eV off for electrons, against 0.64, and 0.87 for holes, against 0.92. Without silica, both were about twice as far off as predicting no change. Against internal photoemission, the conduction edges of insulators other than silica lay 0.5 eV too low on silicon, on average, and 0.5 eV too high on germanium. Barriers for holes were 0.7 eV too high on average, and Al₂O₃'s and HfO₂'s on silicon 0.9 to 2.3 eV too high. Nine of the alloy channels weren't compared, SiGe among them. The channel's gap, which the barrier for electrons subtracts, is unchecked, as are the density, the permittivity and the bonds.", "properties": {}}, "caveats": ["By our own rule, a cell is partly crystallised if its cations' strongest Bragg peak is over half a perfect crystal's. Glassy ones have 0.15 to 0.4 of it, and some lie between.", "The hybrid's gaps of these glasses can miss those of real films by about 2 eV either way. Silica's is 9.9 eV against a measured 8.9 (Afanas'ev and Stesmans, 2000)."], "quench_ps": 13.8, "partly_crystallised": false, "density_g_cm3": 7.54, "optical_permittivity_zz": 3.611, "gap_ev": {"r2scan": 4.826, "hse06": 5.817, "dielectric_dependent_pbe0": 6.848, "dielectric_dependent_pbe0_with_vibrations": 6.465}, "cations": {"Al": {"anions_around": 4.625, "median_bond_angstrom": 1.8}, "Hf": {"anions_around": 6.469, "median_bond_angstrom": 2.113}}, "largest_force_left_ev_angstrom": 0.035, "structure_from_learned_potential": {"lattice_angstrom": [[11.66, 0.0, 0.0], [0.0, 11.66, 0.0], [0.0, 0.0, 11.66]], "sites_fractional": [["Al", 0.4413, 0.9368, 0.2351], ["O", 0.5618, 0.1769, 0.6563], ["O", 0.7979, 0.3298, 0.3115], ["O", 0.8652, 0.4369, 0.0209], ["O", 0.0263, 0.8286, 0.8804], ["O", 0.3612, 0.2052, 0.3832], ["Hf", 0.5307, 0.521, 0.4621], ["Al", 0.6548, 0.3755, 0.2734], ["O", 0.9862, 0.5608, 0.2591], ["Hf", 0.2617, 0.8172, 0.3668], ["O", 0.2776, 0.7164, 0.0012], ["O", 0.7909, 0.087, 0.3184], ["Hf", 0.2187, 0.8764, 0.6409], ["Hf", 0.7134, 0.1234, 0.1739], ["O", 0.249, 0.4913, 0.1857], ["O", 0.2927, 0.385, 0.9592], ["O", 0.7516, 0.2988, 0.5947], ["Hf", 0.5254, 0.1819, 0.826], ["O", 0.6779, 0.0451, 0.785], ["O", 0.1457, 0.1448, 0.793], ["Hf", 0.5796, 0.5244, 0.7814], ["Al", 0.9329, 0.2999, 0.0325], ["O", 0.5514, 0.0368, 0.2401], ["O", 0.5539, 0.3516, 0.8523], ["Al", 0.2519, 0.1779, 0.6895], ["Hf", 0.6329, 0.8459, 0.7978], ["O", 0.177, 0.1666, 0.5371], ["O", 0.6672, 0.4064, 0.1194], ["O", 0.1268, 0.3828, 0.3655], ["O", 0.0257, 0.3368, 0.1541], ["O", 0.3037, 0.9744, 0.2994], ["O", 0.9468, 0.0752, 0.8667], ["O", 0.8056, 0.855, 0.2597], ["O", 0.9902, 0.4059, 0.6988], ["Hf", 0.0944, 0.9891, 0.857], ["Hf", 0.5119, 0.8472, 0.4866], ["O", 0.4721, 0.0224, 0.4649], ["O", 0.6857, 0.8991, 0.4715], ["O", 0.5977, 0.5182, 0.297], ["Hf", 0.9297, 0.5931, 0.0715], ["Hf", 0.5213, 0.1654, 0.3607], ["O", 0.0696, 0.9612, 0.6729], ["Hf", 0.7055, 0.3692, 0.9489], ["O", 0.535, 0.4301, 0.6206], ["O", 0.9614, 0.7592, 0.1387], ["O", 0.4159, 0.8811, 0.0991], ["Hf", 0.8261, 0.4488, 0.6362], ["Al", 0.3037, 0.6257, 0.1245], ["O", 0.1159, 0.7159, 0.3925], ["O", 0.143, 0.7254, 0.6866], ["Al", 0.8051, 0.9472, 0.3812], ["Hf", 0.9548, 0.7514, 0.3172], ["Hf", 0.0678, 0.5687, 0.6765], ["Hf", 0.6685, 0.0374, 0.6035], ["O", 0.4513, 0.8183, 0.3288], ["Hf", 0.8305, 0.2192, 0.4547], ["O", 0.1969, 0.0013, 0.9902], ["O", 0.7397, 0.9887, 0.0723], ["Hf", 0.8869, 0.7494, 0.813], ["Hf", 0.749, 0.7059, 0.5618], ["Hf", 0.783, 0.078, 0.9237], ["O", 0.6268, 0.5374, 0.9523], ["Hf", 0.998, 0.2438, 0.7923], ["O", 0.9792, 0.1987, 0.6251], ["O", 0.9933, 0.183, 0.4099], ["O", 0.3068, 0.0353, 0.6401], ["O", 0.5572, 0.9061, 0.6539], ["O", 0.9251, 0.3859, 0.4817], ["O", 0.5698, 0.344, 0.4222], ["O", 0.2697, 0.6914, 0.2537], ["O", 0.4385, 0.0578, 0.9009], ["O", 0.833, 0.6867, 0.9629], ["O", 0.7762, 0.8785, 0.9014], ["O", 0.4914, 0.8165, 0.8967], ["O", 0.0011, 0.6211, 0.839], ["O", 0.2032, 0.3314, 0.6725], ["Hf", 0.3154, 0.4104, 0.7957], ["O", 0.4154, 0.5444, 0.789], ["O", 0.1334, 0.512, 0.5296], ["Hf", 0.9657, 0.4, 0.3032], ["Hf", 0.7884, 0.8138, 0.0909], ["O", 0.1918, 0.538, 0.796], ["O", 0.8899, 0.6262, 0.6556], ["O", 0.845, 0.1871, 0.0837], ["O", 0.7833, 0.6284, 0.165], ["O", 0.5974, 0.2421, 0.2273], ["O", 0.6269, 0.7579, 0.0851], ["O", 0.7892, 0.8326, 0.6833], ["O", 0.058, 0.3118, 0.9434], ["O", 0.9525, 0.9137, 0.413], ["O", 0.4539, 0.6269, 0.1033], ["O", 0.8448, 0.6974, 0.4282], ["O", 0.1029, 0.5679, 0.0238], ["O", 0.5723, 0.6884, 0.508], ["Hf", 0.3444, 0.933, 0.9472], ["Hf", 0.0189, 0.0437, 0.5221], ["O", 0.3386, 0.8099, 0.5244], ["O", 0.3631, 0.538, 0.4266], ["O", 0.835, 0.055, 0.5418], ["O", 0.7457, 0.4489, 0.7844], ["Hf", 0.0879, 0.3251, 0.5353], ["O", 0.7139, 0.5341, 0.5405], ["Hf", 0.6259, 0.5755, 0.1253], ["Hf", 0.2068, 0.546, 0.3632], ["Hf", 0.1608, 0.4125, 0.0556], ["Al", 0.4856, 0.7598, 0.0371], ["O", 0.654, 0.1574, 0.4728], ["O", 0.6489, 0.1898, 0.9675], ["O", 0.6463, 0.6829, 0.7455], ["O", 0.8428, 0.2596, 0.8789], ["Al", 0.601, 0.2984, 0.5708], ["O", 0.3706, 0.2408, 0.7661], ["O", 0.245, 0.8683, 0.8156], ["Hf", 0.1579, 0.6948, 0.8773], ["Hf", 0.3008, 0.0683, 0.4599], ["O", 0.1686, 0.9428, 0.4722]]}, "structure_after_r2scan": {"lattice_angstrom": [[11.753, -0.069, -0.06], [-0.069, 11.602, 0.01], [-0.06, 0.01, 11.539]], "sites_fractional": [["Al", 0.44, 0.937, 0.2365], ["O", 0.5614, 0.1755, 0.6535], ["O", 0.7965, 0.3278, 0.3095], ["O", 0.8695, 0.4377, 0.0198], ["O", 0.0288, 0.8275, 0.885], ["O", 0.365, 0.2069, 0.3824], ["Hf", 0.5307, 0.5191, 0.4592], ["Al", 0.6546, 0.375, 0.2713], ["O", 0.9841, 0.5636, 0.2559], ["Hf", 0.2574, 0.8197, 0.3657], ["O", 0.2871, 0.7161, 0.0012], ["O", 0.791, 0.0842, 0.3169], ["Hf", 0.2139, 0.8766, 0.6421], ["Hf", 0.7133, 0.1258, 0.1714], ["O", 0.2541, 0.4876, 0.1947], ["O", 0.2944, 0.388, 0.9678], ["O", 0.7522, 0.2969, 0.5943], ["Hf", 0.526, 0.1833, 0.8238], ["O", 0.6782, 0.0444, 0.7844], ["O", 0.1511, 0.1395, 0.7968], ["Hf", 0.5772, 0.5233, 0.7792], ["Al", 0.9354, 0.2998, 0.0293], ["O", 0.5518, 0.0352, 0.2404], ["O", 0.5559, 0.3512, 0.8516], ["Al", 0.2512, 0.1776, 0.6903], ["Hf", 0.6336, 0.845, 0.7995], ["O", 0.185, 0.1757, 0.5378], ["O", 0.6727, 0.4076, 0.1178], ["O", 0.1215, 0.3867, 0.3666], ["O", 0.0251, 0.3353, 0.1559], ["O", 0.3039, 0.977, 0.2981], ["O", 0.9532, 0.0769, 0.8748], ["O", 0.8059, 0.8516, 0.2559], ["O", 0.9847, 0.4073, 0.7013], ["Hf", 0.0965, 0.9887, 0.8647], ["Hf", 0.506, 0.8442, 0.4895], ["O", 0.4709, 0.021, 0.4659], ["O", 0.6831, 0.8948, 0.4692], ["O", 0.5996, 0.5181, 0.2948], ["Hf", 0.9333, 0.5985, 0.0509], ["Hf", 0.5222, 0.1649, 0.3586], ["O", 0.0675, 0.9598, 0.6748], ["Hf", 0.7091, 0.3696, 0.9473], ["O", 0.5384, 0.4288, 0.6174], ["O", 0.9608, 0.7618, 0.1286], ["O", 0.4185, 0.8807, 0.0994], ["Hf", 0.8242, 0.4492, 0.6356], ["Al", 0.3064, 0.6227, 0.1275], ["O", 0.1127, 0.7173, 0.3917], ["O", 0.1334, 0.7272, 0.693], ["Al", 0.8029, 0.9428, 0.3786], ["Hf", 0.9509, 0.7451, 0.3104], ["Hf", 0.0653, 0.5669, 0.682], ["Hf", 0.6693, 0.0352, 0.6021], ["O", 0.446, 0.8177, 0.33], ["Hf", 0.8308, 0.2168, 0.4535], ["O", 0.2009, 0.9973, 0.998], ["O", 0.7369, 0.9902, 0.0704], ["Hf", 0.8897, 0.7535, 0.8095], ["Hf", 0.7459, 0.7074, 0.5589], ["Hf", 0.7877, 0.0793, 0.9226], ["O", 0.6258, 0.5373, 0.9501], ["Hf", 0.0082, 0.245, 0.7925], ["O", 0.9819, 0.1966, 0.6259], ["O", 0.9937, 0.181, 0.4117], ["O", 0.3049, 0.0345, 0.6415], ["O", 0.557, 0.9038, 0.6549], ["O", 0.924, 0.3844, 0.4811], ["O", 0.5727, 0.3426, 0.4191], ["O", 0.266, 0.6913, 0.2538], ["O", 0.4361, 0.0641, 0.9032], ["O", 0.8225, 0.6873, 0.9514], ["O", 0.7838, 0.8834, 0.8988], ["O", 0.4908, 0.8187, 0.8946], ["O", 0.9973, 0.6185, 0.8563], ["O", 0.1849, 0.3282, 0.6911], ["Hf", 0.3097, 0.4101, 0.8022], ["O", 0.4138, 0.5404, 0.7854], ["O", 0.1346, 0.5114, 0.5371], ["Hf", 0.9622, 0.4033, 0.3008], ["Hf", 0.7869, 0.8139, 0.085], ["O", 0.19, 0.541, 0.8014], ["O", 0.8911, 0.6284, 0.6591], ["O", 0.8466, 0.1877, 0.0828], ["O", 0.7879, 0.6311, 0.1554], ["O", 0.596, 0.2419, 0.2227], ["O", 0.6254, 0.7581, 0.078], ["O", 0.7877, 0.8342, 0.6812], ["O", 0.0634, 0.3142, 0.9457], ["O", 0.9493, 0.9122, 0.4126], ["O", 0.4553, 0.6246, 0.1078], ["O", 0.8431, 0.6968, 0.4267], ["O", 0.1126, 0.5704, 0.032], ["O", 0.5705, 0.6866, 0.5059], ["Hf", 0.3467, 0.9346, 0.9483], ["Hf", 0.0159, 0.0392, 0.5209], ["O", 0.3332, 0.8089, 0.5261], ["O", 0.363, 0.5368, 0.4293], ["O", 0.8344, 0.0529, 0.5427], ["O", 0.7436, 0.4498, 0.7829], ["Hf", 0.085, 0.3252, 0.5365], ["O", 0.7148, 0.5344, 0.5372], ["Hf", 0.6288, 0.5771, 0.1229], ["Hf", 0.2067, 0.5471, 0.3664], ["Hf", 0.163, 0.4111, 0.065], ["Al", 0.4818, 0.7572, 0.0355], ["O", 0.6556, 0.155, 0.4703], ["O", 0.6535, 0.1911, 0.9637], ["O", 0.6431, 0.6833, 0.742], ["O", 0.8501, 0.2616, 0.8779], ["Al", 0.6029, 0.2971, 0.569], ["O", 0.3711, 0.2464, 0.7599], ["O", 0.2453, 0.869, 0.8172], ["Hf", 0.1587, 0.6958, 0.8841], ["Hf", 0.3018, 0.0712, 0.46], ["O", 0.1666, 0.9463, 0.4706]]}, "run_times": ["r²SCAN and HSE06 on the channel's crystal in our DFT code (8 atoms): 120 s on 16 vCPUs (Intel Xeon).", "melt, quench and vibrations of the glass with PET-MAD, 6 runs (116 atoms): 1,861 to 2,797 s each on 4 vCPUs (AMD EPYC).", "r²SCAN relaxation of the glass in our DFT code, 6 runs (116 atoms): 190 to 754 s each on 16 vCPUs (AMD EPYC, Intel Xeon).", "levels of the glass in our DFT code, once with HSE06 and twice with dielectric-dependent PBE0, 6 runs (116 atoms): 586 to 992 s each on 16 vCPUs (AMD EPYC, Intel Xeon).", "melt and quench of the insulator on the channel with PET-MAD, 10 runs (220 atoms): 552 to 1,518 s each on 16 vCPUs (AMD EPYC, Intel Xeon).", "r²SCAN relaxation of the stack in our DFT code, 10 runs (220 atoms): 154 to 469 s each on 16 vCPUs (AMD EPYC, Intel Xeon)."]}